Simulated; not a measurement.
{"formula": "KBa2PaO5", "space_group": "Immm", "property": "refractive index and optical absorption", "method": {"name": "r²SCAN with spin–orbit coupling, by independent particles, with the shift that would give HSE06's gap without the coupling, and without excitons, local fields or phonons", "program": "dft", "known_error": "In our tests it missed 15 measured gaps of compounds of Tl, Pb or Bi by 0.4 eV on average, mostly too low, and eight refractive indices were 4% too high."}, "notes": ["Each transition is smeared by 0.1 eV, which limits how well an onset is placed.", "r²SCAN misplaces the f levels of Pa, so the transitions from or to them are unreliable.", "The remaining notes are on the crystal's structure and ground state.", "Few compounds of Pa have been made, so a missing competing phase is likelier than usual.", "Where empty 5f levels set the gap, that in r²SCAN can be far narrower than a hybrid functional's, and we haven't tested it against measurement.", "With spin–orbit coupling a gap in r²SCAN is usually too narrow, so it needn't be nearer the real one than the gap without."], "structure": {"cell": {"a": 4.412, "b": 6.548, "c": 12.514}, "sites": [["K", "2a", 0, 0, 0], ["Ba", "4j", 0.5, 0, 0.2745], ["Pa", "2c", 0.5, 0.5, 0], ["O", "2d", 0.5, 0, 0.5], ["O", "8l", 0, 0.2197, 0.3696]], "relaxed_in": "r²SCAN", "starting_structure": "a calculated one from the Alexandria database"}, "values": {"refractive_index_at_long_wavelengths": 1.85, "electronic_permittivity": 3.42, "refractive_index_at_589_nm": 1.88, "refractive_index_at_589_nm_by_polarisation": {"along a": 1.86, "along b": 1.86, "along c": 1.92}, "birefringence_at_long_wavelengths": 0.058, "birefringence_at_589_nm": 0.062, "abbe_number": 36, "onset_of_direct_absorption_at_1_per_μm_eV": 4.83, "onset_above_band_gap_eV": 0.77, "onset_of_direct_absorption_at_10_per_μm_eV": 5.77, "direct_absorption_at_589_nm_per_μm": 0, "efficiency_of_an_ideal_solar_cell_0.5_μm_thick_by_direct_absorption_percent": 0.0}, "ground_state": {"method": "r²SCAN", "program": "dft", "energy_above_hull_meV_per_atom": 40, "magnetic_order": "none"}, "notes_on_the_results": {"notes": ["Every transition is moved up by 1.21 eV, which without the coupling would make the least direct gap 4.65 eV, as in HSE06. The coupling narrows r²SCAN's least direct gap by 0.20 eV, to 3.24 eV, which the shift makes 4.45 eV. It narrows r²SCAN's band gap by 0.27 eV, and the same change turns the 4.34 eV in HSE06 into 4.06 eV.", "Direct absorption that is under 1 per μm, but can still matter in a thick piece, begins at the least direct gap of 4.45 eV.", "Some polarisation reaches 1 per μm at 4.74 eV, and at 5.09 eV all of them do, a spread of 0.35 eV. By axis, it is first reached at 4.74 eV along a, 4.94 eV along b and 5.09 eV along c. In between, the strongest absorption falls back to 1.6 per μm, at 5.02 eV.", "Up to 11 eV, the mean ε₂, smoothed by 0.1 eV, has peaks of 3.8 at 7.2 eV and 5.1 at 9.2 eV.", "Without the coupling, by the same functional and shift, absorption would reach 1 per μm at 5.07 eV, which is 0.73 eV above its band gap of 4.34 eV; the spread between polarisations would be 0.20 eV; the index at 589 nm would be 1.88; the Abbe number would be 36.4; a film's efficiency would be 0.0%."]}, "run_times": {"this_property": ["r²SCAN single point (9 atoms, 48 k-points): 11 s on 4 vCPUs (Intel Xeon).", "HSE06 single point with band energies (9 atoms, 36 k-points, bands at 5 k-points): 39 s on 16 vCPUs (Intel Xeon).", "r²SCAN+SOC single point with band energies (9 atoms, 48 k-points, with a search for the band edges over many further k-points): 12 s on 16 vCPUs (Intel Xeon).", "r²SCAN+SOC single point with independent-particle optics (9 atoms, 135 k-points, 8,640-point k-mesh for the optics, 116 empty bands): 71 min on 32 vCPUs (Intel Xeon).", "r²SCAN single point with independent-particle optics (9 atoms, 135 k-points, 8,640-point k-mesh for the optics, 94 bands): 95 s on 16 vCPUs (Intel Xeon).", "r²SCAN single point with independent-particle optics (9 atoms, 120 k-points, 60-point k-mesh for the optics, 94 bands, k·p interpolation between the k-points): 69 s on 4 vCPUs (Intel Xeon).", "Together these used 38 vCPU-hours."]}}